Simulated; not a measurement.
{"formula": "Y3OsO7", "space_group": "C222_1", "property": "refractive index and optical absorption", "method": {"name": "r²SCAN by independent particles, moved to HSE06's gap, without excitons, local fields, phonons or spin–orbit coupling", "program": "dft", "known_error": "We have no test on magnets, and in our tests on 54 other crystals with direct gaps over 1.2 eV, it missed the refractive index measured below the gap by 3% on average."}, "notes": ["Spin–orbit coupling, which is left out, may change the gap and this spectrum.", "The onsets share the error of HSE06's gap. In our one test on a magnet of a 4d or 5d metal HSE06's gap was about 2 eV wider than the measured one, and in 44 magnetic insulators of 3d metals it missed by 0.7 eV on average.", "Coordinates of k are in the reciprocal axes of the conventional cell.", "The remaining notes are on the crystal's structure and ground state.", "With spin–orbit coupling a gap in r²SCAN is usually too narrow, so it needn't be nearer the real one than the gap without.", "The magnetic orders were compared without spin–orbit coupling, which is strong on Os, and can change which is lowest.", "r²SCAN can choose the wrong magnetic order, or give one to a crystal that really has none."], "caution": "Some of these results are doubtful; see the notes after them.", "structure": {"cell": {"a": 7.415, "b": 10.441, "c": 7.374}, "sites": [["Y", "4a", 0.0039, 0, 0], ["Y", "8c", 0.2339, 0.2665, 0.7507], ["Os", "4a", 0.5, 0, 0], ["O", "4b", 0, 0.1306, 0.25], ["O", "4b", 0, 0.5655, 0.25], ["O", "4b", 0, 0.8623, 0.25], ["O", "8c", 0.195, 0.3762, 0.0291], ["O", "8c", 0.1974, 0.3767, 0.4723]], "relaxed_in": "r²SCAN", "starting_structure": "a calculated one from the Alexandria database"}, "values": {"refractive_index_at_long_wavelengths": 2.16, "electronic_permittivity": 4.66, "refractive_index_at_589_nm": 2.27, "refractive_index_at_589_nm_by_polarisation": {"along a": 2.26, "along b": 2.25, "along c": 2.3}, "birefringence_at_long_wavelengths": 0.017, "birefringence_at_589_nm": 0.05, "abbe_number": null, "onset_of_direct_absorption_at_1_per_μm_eV": 2.6, "onset_above_band_gap_eV": 0.27, "onset_of_direct_absorption_at_10_per_μm_eV": 3.1, "direct_absorption_at_589_nm_per_μm": 0, "efficiency_of_an_ideal_solar_cell_0.5_μm_thick_by_direct_absorption_percent": 10.5}, "ground_state": {"method": "r²SCAN", "program": "dft", "energy_above_hull_meV_per_atom": 0, "magnetic_order": "antiferromagnetic"}, "notes_on_the_results": {"notes": ["Every transition is moved up by 1.24 eV, which makes the least direct gap 2.42 eV, as in HSE06. The band gap in HSE06 is 2.32 eV, and without phonons nothing is absorbed between the two.", "The transition across r²SCAN's least direct gap, at a point near k = (0.49, 0, 0), is weak: its Kane energy 2|p|²/m is 0.01 eV, as a mean over polarisations (0.03 along a, 0.00 along b and 0.00 along c). No transition at that point up to 3.0 eV higher has a mean Kane energy of 1 eV.", "The polarisations' onsets lie close together: their spread, from where one reaches 1 per μm to where all do, is 0.05 eV.", "Up to 9 eV, the mean ε₂, smoothed, has peaks of 3.0 at 3.2 eV, 3.3 at 5.1 eV and 4.9 at 8.5 eV.", "The mean index rises by 0.1654 from 656 to 486 nm, for an Abbe number of 7.7, which doesn't count, since the crystal absorbs at or near those wavelengths.", "Sunlight (AM1.5G) offers 8.6 mA/cm² above the band gap of 2.32 eV, of which a film 500 nm thick on a mirror, with no reflection at its front, absorbs 5.7. With only the radiative loss of a perfect absorber with that gap, a film's efficiency would be 10.5%. That is as uncertain as the absorption near the edge.", "The shift exceeds the gap that it corrects, so the strength of the absorption near the edge is uncertain. Where that absorption is strong, the index is uncertain too, even at long wavelengths. In a magnet one shift for all transitions is crude, and those within an ion's own shell, which colour many such crystals, are missing. If p, d or f levels of Os form a band edge, spin–orbit coupling mixes them, which can brighten a weak or forbidden transition, though not one that parity forbids.", "The remaining notes are on the crystal's structure and ground state.", "The crystal's structure is within 0.1 Å of space group Cmcm.", "Without a U, the gap in r²SCAN of a compound with moments on an open d shell can be several times too narrow."]}, "run_times": {"this_property": ["HSE06 single point with band energies (22 atoms, 36 k-points, bands at 4 k-points, spin-polarised): 3.5 min on 16 vCPUs (AMD EPYC).", "r²SCAN single point with independent-particle optics, 2 runs (22 atoms, 128 k-points, spin-polarised): 42 s (1 k-point for the optics, 69 empty bands) and 8.0 min (103 empty bands) on 16 vCPUs (AMD EPYC).", "Together these used 3.3 vCPU-hours."]}}